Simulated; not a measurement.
{"formula": "AgHg2InS4", "space_group": "I-42m", "property": "phonon spectrum", "method": {"name": "harmonic phonons by finite displacements in r²SCAN+rVV10", "program": "The DFT code for the forces and phonopy 4.13 for the dynamical matrices, with our own scripts for the force constants, their interpolation and the sums", "known_error": "In our tests of r²SCAN on insulators without moments, the highest optical frequency at Γ, without any longitudinal shift, was typically 1.3% from the measured one (91 crystals) and the entropy at 298 K 1.2% (62), with nine in ten within about 6 and 4%, but one soft polar mode was 30% too low. Those tests had phonopy's usual interpolation, and not this one, which hasn't been tested against measurement. It's least sure for the softest sound waves, which it can make too stiff or too soft, and so for the displacements, above all in layers, chains or molecules."}, "notes": ["The force constants are from frozen waves at 4 distinct wavevectors, on a superlattice that is at least 11 Å across. The softest waves were calculated again with more k-points.", "The band gap in r²SCAN+rVV10 is too small for Born charges, so the LO–TO splitting is left out near Γ, and the top of each band of modes may be too low. So may the highest frequency, and any gap between the bands may be too wide or not be real.", "The sums over the modes are given whether or not the crystal survives to each temperature, and leave out anharmonicity and thermal expansion.", "An instability between the calculated wavevectors could be missed, as could a weak one to a uniform strain.", "The Debye temperature is that of a Debye spectrum with the same mean frequency, and can lie far from the usual one, which rests on the sound waves.", "Wavevectors q are in the reciprocal axes of the conventional cell.", "The values leave out spin–orbit coupling.", "The remaining notes are on the crystal's structure and ground state.", "r²SCAN+rVV10 puts Cu's and Ag's filled d levels too high, so such a compound's gap is typically 0.6 to 1.1 eV too narrow, and can close."], "caution": "Some of these results are doubtful; see the notes after them.", "values": {"has_imaginary_modes": false, "highest_frequency_cm-1": 325, "optical_frequencies_at_gamma_cm-1": [21, 21, 24, 46, 46, 53, 108, 108, 118, 191, 207, 207, 246, 246, 251, 265, 280, 305, 308, 308, 311], "frequencies_at_zone_boundary_cm-1": {"q = (0, 0, 1)": [12, 21, 21, 25, 25, 44, 44, 46, 74, 102, 118, 118, 225, 225, 233, 238, 238, 249, 255, 280, 303, 303, 308, 325], "q = (1/2, 1/2, 0)": [17, 20, 22, 30, 30, 38, 44, 50, 88, 108, 113, 113, 214, 215, 225, 228, 229, 247, 268, 279, 302, 309, 311, 316], "q = (1/2, 0, 1/2)": [23, 26, 29, 30, 34, 40, 52, 58, 85, 100, 111, 112, 212, 230, 232, 237, 246, 255, 264, 270, 303, 306, 315, 318]}, "dispersion_cm-1": {"(ζ, 0, 0)": {"ζ = 0": [0, 0, 0, 21, 21, 24, 47, 47, 53, 107, 107, 118, 191, 207, 207, 246, 246, 251, 265, 280, 305, 308, 308, 311], "ζ = 1/4*": [18, 19, 24, 25, 27, 41, 47, 53, 58, 107, 109, 117, 201, 218, 224, 241, 243, 251, 261, 276, 301, 308, 313, 314], "ζ = 1/2*": [23, 27, 28, 31, 33, 40, 50, 60, 82, 101, 108, 115, 213, 229, 231, 241, 244, 253, 263, 270, 300, 307, 314, 319], "ζ = 3/4*": [17, 27, 27, 29, 30, 42, 45, 54, 79, 103, 111, 117, 219, 228, 237, 238, 241, 253, 253, 280, 302, 305, 310, 322], "ζ = 1": [12, 21, 21, 25, 25, 44, 44, 46, 74, 102, 118, 118, 225, 225, 233, 238, 238, 249, 255, 280, 303, 303, 308, 325]}, "(ζ, ζ, 0)": {"ζ = 0": [0, 0, 0, 21, 21, 24, 47, 47, 53, 107, 107, 118, 191, 207, 207, 246, 246, 251, 265, 280, 305, 308, 308, 311], "ζ = 1/8*": [13, 14, 22, 25, 25, 33, 45, 49, 56, 107, 109, 118, 197, 212, 218, 242, 246, 250, 262, 278, 302, 309, 311, 312], "ζ = 1/4*": [17, 25, 26, 27, 30, 41, 43, 57, 68, 105, 111, 117, 210, 218, 232, 233, 246, 248, 256, 274, 300, 310, 313, 315], "ζ = 3/8*": [18, 23, 25, 29, 34, 38, 46, 51, 83, 105, 113, 116, 216, 221, 224, 231, 232, 246, 270, 272, 301, 310, 312, 316], "ζ = 1/2": [17, 20, 22, 30, 30, 38, 44, 50, 88, 108, 113, 113, 214, 215, 225, 228, 229, 247, 268, 279, 302, 309, 311, 316]}, "(0, 0, ζ)": {"ζ = 0": [0, 0, 0, 21, 21, 24, 47, 47, 53, 107, 107, 118, 191, 207, 207, 246, 246, 251, 265, 280, 305, 308, 308, 311], "ζ = 1/4*": [9, 9, 22, 22, 22, 25, 45, 45, 52, 109, 109, 117, 197, 210, 210, 245, 245, 251, 263, 280, 304, 307, 307, 314], "ζ = 1/2*": [16, 16, 19, 24, 24, 44, 44, 45, 52, 113, 113, 113, 213, 216, 216, 243, 243, 250, 260, 281, 305, 305, 305, 319], "ζ = 3/4*": [14, 20, 20, 25, 25, 44, 44, 47, 66, 107, 116, 116, 222, 222, 227, 240, 240, 249, 257, 281, 304, 304, 307, 324], "ζ = 1": [12, 21, 21, 25, 25, 44, 44, 46, 74, 102, 118, 118, 225, 225, 233, 238, 238, 249, 255, 280, 303, 303, 308, 325]}}, "density_of_states": {"bin_width_cm-1": 20, "percent_of_modes": [3, 19, 12, 2, 2, 12, 0, 0, 0, 0, 5, 12, 9, 6, 0, 16, 1]}, "mean_frequency_cm-1": 160, "mean_frequency_by_element_cm-1": {"Ag": 70, "Hg": 54, "In": 123, "S": 245}, "debye_temperature_of_the_mean_frequency_K": 307, "widest_gap_cm-1": 73, "branch_groups": [{"branches": 9, "range_cm-1": [0, 89], "kinetic_energy_percent": {"Hg": 55, "Ag": 25, "In": 11}}, {"branches": 3, "range_cm-1": [100, 118], "kinetic_energy_percent": {"In": 47, "Hg": 25, "Ag": 19}}, {"branches": 8, "range_cm-1": [191, 281], "kinetic_energy_percent": {"S": 92}}, {"branches": 4, "range_cm-1": [300, 325], "kinetic_energy_percent": {"S": 89, "In": 11}}], "zero_point_energy_meV_per_atom": 29.8, "vibrational_free_energy_meV_per_atom": {"50 K": 27, "100 K": 20, "200 K": -8, "298 K": -46, "600 K": -205, "1000 K": -475}, "vibrational_entropy_J_per_K_mol_atoms": {"50 K": 10.5, "100 K": 19.4, "200 K": 32.6, "298 K": 41.6, "600 K": 58.3, "1000 K": 70.9}, "isochoric_heat_capacity_J_per_K_mol_atoms": {"50 K": 10.2, "100 K": 15.9, "200 K": 21.5, "298 K": 23.3, "600 K": 24.5, "1000 K": 24.8}, "isochoric_specific_heat_at_298_K_J_per_g_K": 0.247, "mean_on_site_force_constant_N_per_m": {"Ag": 49, "Hg": 67, "In": 156, "S": 123}, "rms_displacement_along_one_axis_at_298_K_Å": {"Ag": 0.201, "Hg": 0.203, "In": 0.132, "S": 0.146}, "rms_displacement_along_one_axis_at_0_K_Å": {"Ag": 0.058, "Hg": 0.05, "In": 0.044, "S": 0.055}, "rms_displacement_by_axis_at_298_K_Å": {"Ag": {"c": 0.201, "perpendicular to c": 0.201}, "Hg": {"c": 0.207, "perpendicular to c": 0.2}, "In": {"c": 0.128, "perpendicular to c": 0.135}, "S": {"c": 0.148, "perpendicular to c": 0.145}}}, "structure": {"cell": {"a": 5.88, "c": 11.528}, "sites": [["Ag", "2a", 0, 0, 0], ["Hg", "4d", 0, 0.5, 0.25], ["In", "2b", 0, 0, 0.5], ["S", "8i", 0.2457, 0.2457, 0.379]], "relaxed_in": "r²SCAN+rVV10", "starting_structure": "a calculated one from the Alexandria database"}, "ground_state": {"method": "r²SCAN+rVV10", "program": "dft", "energy_above_hull_meV_per_atom": 23, "magnetic_order": "none"}, "notes_on_the_results": {"notes": ["For the interpolation, each force constant is shared among its pair's periodic images, with weights that fall as the seventh power of their distance, and the shares are then adjusted to meet Born and Huang's conditions of rotational invariance and zero stress. That leaves the modes at the superlattice's own wavevectors as they were calculated.", "With so small a gap the electrons are smeared by 0.15 eV, as a metal's are, which can put some of them across it.", "The zone's boundary is listed only where a wave doubles the cell. The softest mode there has 94% of its kinetic energy on Hg, and moves the atoms mostly along c. Hg moves furthest.", "The dispersion's lines are in the reciprocal axes of the conventional cell, and run from Γ up to the wave that doubles the primitive cell. A point with * is interpolated, which is least sure for the lowest branches, and can make a real mode imaginary, or an imaginary one real. Without the LO–TO splitting, its longitudinal modes may be too low at ζ = 0, and any interpolated point is less sure."]}, "run_times": {"this_property": ["r²SCAN+rVV10 single point (8 atoms, 576 k-points): 26 s on 4 vCPUs (AMD EPYC).", "r²SCAN+rVV10 single point, 47 runs: from 16 s (8 atoms, 1,024 k-points) to 3.5 min (16 atoms, 512 k-points) on 16 vCPUs, summing to 45 min.", "phonopy, phonon spectrum and thermal properties from given force constants (8 atoms): 1 s on 4 vCPUs (AMD EPYC).", "phonopy, phonon spectrum and thermal properties from given force constants (8 atoms): 1 s on 1 vCPU (Intel Xeon).", "phonopy, phonon density of states from given force constants (8 atoms): 1 s on 1 vCPU (Intel Xeon).", "phonopy, phonon dispersion from given force constants (8 atoms): 1 s on 1 vCPU (Intel Xeon).", "Together these used 12 vCPU-hours."]}}